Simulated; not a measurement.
{"formula": "Ba2LaSbO6", "space_group": "R-3", "property": "point defect", "of": {"defect": "Mn on Sb's site"}, "method": {"name": "r²SCAN supercell at one k-point, searched from several starting structures in PBEsol, relaxed in VASP, given its energies by single points in our DFT code, corrected for its size, and set against HSE06's band edges", "program": "VASP 6.6.1 for the supercells' structures, with our DFT code for their energies, our DFT code for the band edges and the permittivity, and pydefect 0.10.1 for the correction", "known_error": "Twenty-nine levels of Ti to Cu, nearly all in tetrahedral semiconductors, were 0.2 eV from measured ones on average, but both in gaps of over 3.5 eV were 0.8 too high; formation energies were 0.5 eV off for Schottky and Frenkel pairs, nearly all in halides, and a like calculation of neutral oxygen vacancies was 0.8 eV off. All those tests but the oxygen vacancies' had VASP's energies for the supercells, and not our DFT code's. The cells weren't relaxed again in our DFT code, which would usually change the energies only slightly. A capture's relaxation and emission peak are more sensitive to that."}, "notes": ["Charges from +2 to −4 were calculated, in a supercell of 60 atoms whose images lie 10.5 Å apart. There, at one mean-value k-point, away from Γ, VASP relaxed 41 defect structures with PBEsol, and then, with r²SCAN, the best at each charge that the defect held. A relaxation stops, often at its first step in the second functional, once it is predicted to gain under 4 meV more in the first or 8 meV in the second, and that gain is counted. One that runs out of steps may have up to 50 meV left. The size correction (after Kumagai and Oba) uses a static permittivity of 20 to 27 by axis.", "The remaining notes are on the crystal's structure and ground state.", "The gap in r²SCAN is typically 20 to 30% too narrow, by our tests."], "structure": {"cell": {"a": 6.14, "c": 14.852}, "sites": [["Ba", "6c", 0, 0, 0.2517], ["La", "3a", 0, 0, 0], ["Sb", "3b", 0, 0, 0.5], ["O", "18f", 0.031, 0.4669, 0.2441]], "relaxed_in": "r²SCAN", "starting_structure": "a calculated one from the Materials Project"}, "values": {"host_band_gap_eV": 5.85, "stable_charges": [2, 1, 0, -1, -2, -3], "transition_levels": [{"charges": "+2/+1", "above_valence_band_eV": 0.68, "below_conduction_band_eV": 5.17}, {"charges": "+1/0", "above_valence_band_eV": 0.97, "below_conduction_band_eV": 4.89}, {"charges": "0/-1", "above_valence_band_eV": 1.14, "below_conduction_band_eV": 4.71}, {"charges": "-1/-2", "above_valence_band_eV": 4.08, "below_conduction_band_eV": 1.77}, {"charges": "-2/-3", "above_valence_band_eV": 4.58, "below_conduction_band_eV": 1.27}], "formation_energy_with_fermi_level_at_valence_band_top_eV": {"+2": 0.0, "+1": 0.68, "0": 1.65, "-1": 2.79, "-2": 6.87, "-3": 11.45, "-4": null}, "formation_energy_with_fermi_level_in_mid_gap_eV": -0.14, "growth_for_these_energies": {"favours_the_defect": "most", "chemical_potentials_from_elements_at_0_K_eV": {"Mn": -5.62, "Sb": -5.59}, "in_equilibrium_with": ["solid BaLa₂O₄ from the Materials Project", "solid Ba₃Mn₂O₈ from the Materials Project"]}, "unpaired_electrons": {"+2": null, "+1": null, "0": null, "-1": 3, "-2": 4, "-3": 5}, "capture_of_a_carrier": {"charge_before": -2, "captures": "hole", "zero_phonon_line_eV": 4.08, "relaxation_energy_eV": null, "mean_phonon_energy_meV": null, "huang_rhys_factor": null, "classical_barrier_to_nonradiative_capture_eV": null, "emission_peak_if_radiative_eV": null, "emission_width_at_300_K_eV": null}}, "ground_state": {"method": "r²SCAN", "program": "our DFT code", "energy_above_hull_meV_per_atom": 0, "magnetic_order": "none"}, "notes_on_the_results": {"notes": ["Aligned by the mean electrostatic potential, HSE06's valence-band top lies 0.77 eV below r²SCAN's, and its conduction-band bottom 0.24 eV above r²SCAN's, whose gap is 4.85 eV with the supercell's settings. These values leave out spin–orbit coupling, which hardly changes the ground state's gap. Unless it is said below, a deep level stays put while those edges move, so its depth changes by that edge's shift.", "The formation energies and levels are from single points in our DFT code with r²SCAN, at the same k-point, on the structures that VASP relaxed: the perfect cell's and the defect's at charges of +2, +1, 0, −1, −2, −3 and −4. The elements' energies are our DFT code's too, as the chemical potentials are. The structures, the spins, the orbitals that decide which states count and the relaxation that follows a capture are VASP's. So are r²SCAN's own gap and band edges above, and the energy by which the perfect crystal traps a carrier, which therefore compares only roughly with the energies here.", "At a charge of +2, with four unpaired electrons and 53% of the atoms' spin on one Mn, it has 6 O at 1.77 to 1.97 Å, where Sb had 6 O at 2.00 Å. At a charge of +1, with one unpaired electron and 62% of the atoms' spin on one Mn, it has 6 O at 1.79 to 2.09 Å, where Sb had 6 O at 2.00 Å. At a charge of 0, with four unpaired electrons and 74% of the atoms' spin on one Mn, it has 6 O at 1.92 Å, where Sb had 6 O at 2.00 Å. At a charge of −1, with three unpaired electrons and 98% of the atoms' spin on one Mn, it has 6 O at 1.95 Å, where Sb had 6 O at 2.00 Å. At a charge of −2, with four unpaired electrons and 94% of the atoms' spin on one Mn, it has 6 O at 1.98 to 2.19 Å, where Sb had 6 O at 2.00 Å.", "At a charge of −2 the defect can capture a hole from the valence-band top, which frees 4.08 eV. The energy that the atoms then give to phonons is too sensitive to the small forces that were left on the initial structure, so it isn't given, and nor is what follows from it. Any error in HSE06's gap passes into these energies. Transitions within Mn's own d or f shells weren't calculated. The hole is taken from its band's edge, though by this method it first traps itself in this crystal, by 0.60 eV, which would lower the zero-phonon line by as much.", "At a charge of −4 at least one starting structure didn't settle, or rearranged the whole cell, and is left out. Where Mn has a partly filled d or f shell, its levels are less sure, since r²SCAN misplaces such a shell. The spin isn't settled, since with two unpaired electrons the charge of +2 lies only about 0.14 eV higher than with four; and with five unpaired electrons the charge of +1 lies only about 0.01 eV higher than with one; and with two unpaired electrons the charge of 0 lies only about 0.06 eV higher than with four. Much of the conduction-band bottom lies on La, whose 4f levels r²SCAN misplaces, so the defect's levels are less sure than usual.", "Where this defect's charge is −4, an atom has left its site, or a carrier lies some way off, so the defect has no clear centre. The size correction's point charge is then put at whichever of several places, among the defect's parts, makes the correction largest. One point charge describes so extended a defect only roughly, so that energy and its levels are less sure.", "O₂ is taken as no richer than at 1000 K and 1 bar, and all else is at 0 K. With the Fermi level near enough to the conduction-band bottom its energy is below zero, so it would form until it had pushed the Fermi level back.", "The size correction reaches 1.9 eV, so the energy at a charge of −4 is less sure. The level (+2/+1) lies inside r²SCAN's own valence band, and would leave the gap if it moved with that edge to HSE06's. By this method, the last hole at a charge of +2 is bound hardly more deeply, if at all, than one that traps itself in the perfect crystal, which gains 0.60 eV with its self-interaction avoided. So it may belong or pass to the host, and that charge may not be stable. The charge 0 is stable by only 0.09 eV, which is within this method's error, so it may not be stable at all. Its structure at a charge of −3 isn't described here, and may differ by bonds that are broken or made. Only the nearest neighbours are listed, so longer bonds may be left out. HSE06 often makes so wide a gap too narrow, by a few tenths of an eV or, in the widest, by over 2 eV, so levels may lie further from one edge or both than is given, and one just inside the true gap may be missed. The edges' error also passes into the formation energies of charged states, and of those with a shallow or localised carrier.", "At one or more charges, the potentials at the distant atoms, on which the correction for the supercell's size is aligned, disagree among themselves. So that correction is unusually uncertain there, and the values that it's likeliest to spoil aren't given."]}, "run_times": {"this_property": ["Our DFT code, r²SCAN single point, 9 runs: from 7 s (10 atoms, 4×4×4 k-mesh) to 2.0 min (60 atoms, 1 k-point, spin-polarised, charged cell) on 4 vCPUs, summing to 11 min.", "Our DFT code, HSE06 single point with band energies (10 atoms, 3×3×3 k-mesh, bands at 1 k-point): 16 s on 16 vCPUs (AMD EPYC).", "Our DFT code, r²SCAN single point with band energies (10 atoms, 5×5×5 k-mesh, bands at 4 k-points): 10 s on 4 vCPUs (AMD EPYC).", "Our DFT code, r²SCAN DFPT Γ-point phonons, permittivity and Born charges with their ground state (10 atoms, 4×4×4 k-mesh, further k-points of its own for the field's response): 22 s on 16 vCPUs (AMD EPYC).", "pydefect, finite-size charge corrections, 45 runs: 2 to 4 s each on 4 vCPUs, summing to 1.8 min.", "Its runs, timed or not, include those on the perfect crystal, and any on an element, but not those behind its hull of competing phases."]}}